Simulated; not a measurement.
{"formula": "La2NCl3", "space_group": "Ibam", "property": "Seebeck coefficient against doping and temperature", "of": {"carriers": "electrons"}, "method": {"name": "Boltzmann equation at a constant relaxation time, on r²SCAN's bands with spin–orbit coupling", "program": "The DFT code and BoltzTraP2 26.3.1", "known_error": "In our only tests with gaps over 1 eV in r²SCAN, on three oxides and TiCoSb, whose gaps reach 2.2 eV, it fell short of all 14 measured coefficients, typically by a third."}, "notes": ["BoltzTraP2 interpolated the bands from 96 k-points that symmetry leaves distinct, and misses further points near the edges by about 2 meV.", "Each mass is that of one parabolic band with as many electrons and the same conductivity or Seebeck coefficient.", "The values without an axis are for grains of all orientations side by side.", "While one sign of carrier conducts, the coefficient depends on how the relaxation time changes with energy, and not on its length. The second set of values has scattering in proportion to the density of states, which in doped crystals missed measurements by more, nearly always falling short, and sometimes had the wrong sign.", "The highest power factor is sought among the dopings of 10¹⁷ to 10²¹ per cm³ that give the coefficient the carriers' own sign, and leave the Fermi level within 0.5 eV of the gap.", "Doping only moves the Fermi level in the static crystal's bands, which is crude at 10²¹ per cm³. Phonon drag and polarons are left out, and whether the crystal can be so doped or so heated isn't calculated.", "The remaining notes are on the crystal's structure and ground state.", "The gap of a halide in r²SCAN is typically 25 to 35% too narrow, by our tests."], "caution": "The crystal's structure or ground state is in some doubt; see the notes after the results.", "structure": {"cell": {"a": 6.946, "b": 13.829, "c": 6.171}, "sites": [["La", "8j", 0.177, 0.0937, 0], ["N", "4a", 0, 0, 0.25], ["Cl", "4b", 0.5, 0, 0.25], ["Cl", "8j", 0.1886, 0.8031, 0]], "relaxed_in": "r²SCAN", "starting_structure": "a calculated one from the Materials Project"}, "values": {"net_doping_per_cm3": [1e+18, 1e+19, 1e+20, 1e+21], "seebeck_coefficient_microvolt_per_K": {"300 K": [-601, -404, -223, -95], "600 K": [-714, -516, -321, -140], "900 K": [-761, -562, -365, -171]}, "seebeck_coefficient_with_scattering_by_density_of_states_microvolt_per_K": {"300 K": [-514, -317, -133, -44], "600 K": [-627, -429, -236, -80], "900 K": [-694, -495, -299, -116]}, "seebeck_coefficient_by_axis_microvolt_per_K": {"a": {"300 K": [-591, -394, -211, -86], "600 K": [-702, -504, -309, -131], "900 K": [-751, -553, -355, -163]}, "b": {"300 K": [-565, -368, -181, -59], "600 K": [-672, -474, -280, -113], "900 K": [-736, -538, -341, -157]}, "c": {"300 K": [-656, -460, -278, -115], "600 K": [-751, -553, -355, -158], "900 K": [-781, -583, -384, -185]}}, "conductivity_over_relaxation_time_1e18_per_ohm_m_s": {"300 K": [0.017, 0.17, 1.6, 13], "600 K": [0.013, 0.13, 1.2, 10], "900 K": [0.0089, 0.089, 0.88, 7.6]}, "conductivity_over_relaxation_time_by_axis_1e18_per_ohm_m_s": {"a": {"300 K": [0.032, 0.32, 3.0, 21], "600 K": [0.022, 0.22, 2.1, 17], "900 K": [0.015, 0.15, 1.4, 12]}, "b": {"300 K": [0.0073, 0.072, 0.64, 3.0], "600 K": [0.0039, 0.039, 0.37, 2.4], "900 K": [0.0024, 0.023, 0.23, 1.8]}, "c": {"300 K": [0.011, 0.11, 1.1, 14], "600 K": [0.012, 0.12, 1.2, 12], "900 K": [0.0096, 0.096, 0.96, 8.8]}}, "fermi_level_above_the_conduction_band_bottom_eV": {"300 K": [-0.11, -0.05, 0.02, 0.12], "600 K": [-0.3, -0.18, -0.06, 0.09], "900 K": [-0.52, -0.34, -0.16, 0.04]}, "conductivity_mass_in_electron_masses": {"300 K": [1.7, 1.7, 1.8, 2.2], "600 K": [2.2, 2.2, 2.3, 2.7], "900 K": [3.2, 3.2, 3.2, 3.7]}, "seebeck_mass_in_electron_masses": {"300 K": [2.3, 2.3, 2.5, 3.4], "600 K": [2.8, 2.8, 2.8, 2.8], "900 K": [2.6, 2.6, 2.6, 2.5]}, "highest_power_factor_over_relaxation_time_1e10_W_per_m_K2_s": {"300 K": 12, "600 K": 21, "900 K": 22}, "doping_at_that_power_factor_per_cm3": {"300 K": 7e+20, "600 K": 7e+20, "900 K": 8e+20}, "seebeck_coefficient_at_that_power_factor_microvolt_per_K": {"300 K": -115, "600 K": -172, "900 K": -190}, "gap_of_these_bands_eV": 3.76}, "ground_state": {"method": "r²SCAN", "program": "dft", "energy_above_hull_meV_per_atom": 0, "magnetic_order": "none"}, "notes_on_the_results": {"notes": ["The bands have a gap of 3.76 eV, against a gap of 3.77 eV without spin–orbit coupling. r²SCAN puts empty f bands too low and filled ones too high, so these results would be unreliable if the narrow f bands of La lay near a band edge, which this calculation doesn't tell.", "Within 0.3 eV of their bottom, the conduction bands have minima at Γ (one valley) and at a point near k = (0, 0.5, 0) (2 valleys, 0.08 eV higher). Here k is in the reciprocal axes of the conventional cell. Valleys with a barrier of under 15 meV between them count as one.", "The remaining notes are on the crystal's structure and ground state.", "Learned potentials relaxed some other structures of this formula and put them higher, and DFT didn't calculate them, so one may still be lower."]}, "run_times": {"this_property": ["r²SCAN+SOC single point with band energies, 3 runs (12 atoms, 32 k-points): from 16 s (bands at 14 k-points) to 39 s (bands at 80 k-points) on 16 vCPUs (Intel Xeon), summing to 80 s.", "BoltzTraP2, band interpolation and Boltzmann transport (12 atoms, 19 bands, 96 irreducible k-points): 7 s on 4 vCPUs (Intel Xeon).", "BoltzTraP2, band interpolation and search for valleys (12 atoms, 19 bands, 96 irreducible k-points): 2 s on 4 vCPUs (Intel Xeon).", "Together these used 22 vCPU-minutes."]}}